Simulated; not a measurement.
{"material": "amorphous SiO₂/largely crystalline HfO₂ with an oxide layer of 50% Ge and 50% Sr, at 3.6×10¹⁴ cations/cm²", "family": "thinner and thicker dipole layers between amorphous silica and largely crystalline hafnia", "design": {"dopant": "Sr", "codopant": "Ge", "share": 50, "cations": 4}, "added_cations_1e14_per_cm2": {"Ge": 1.81, "Sr": 1.81}, "method": "Learned potentials made this structure. NEP89 quenched the two films, and PET-MAD relaxed them, and then, with every mass set to 25 u, melted the middle of the stack at 5000 K, held it at 3200 K for 4.5 ps, cooled it to 1400 K in 9 ps and then to 100 K, and relaxed it. r²SCAN at 500 eV (PAW, Γ point, dipole correction) then relaxed it for up to 12 steps, towards 0.12 eV/Å. Atoms tagged 0 stayed where the potentials put them, and those tagged 2 moved as one body. The undoped stacks' and crystalline oxides' values were calculated beforehand in the DFT code, with the same PAW files. A threshold shift is the vacuum step of a blank, which is the same stack with a layer of HfO₂, less this stack's. The blank's layer has as many cations as this one. What HSE06 adds to the blank is taken from a blank with eight. No cell was tested for whether bonds still join the silica to the hafnia.", "check_against_measurements": "At this dose the method failed its check. With La, Al and Y, mean shifts from the blank were 0.165 V off, where predicting no shift gives 0.166, though the three came out in the measured order. From the stack with no layer, which wasn't the check's zero, they were 0.05 V off. The measured values were interpolated or scaled from other doses, and the other elements and quantities are unchecked at this one. No measured shift was compared for Ge. Measured with Sr alone, in other stacks: the most negative of five caps of unknown dose (Kirsch et al., Applied Physics Letters, 2008), whose shifts were 0.25 to 0.6 V in size (Sivasubramani et al., VLSI Symposium 2007).", "limits": "There is no silicon channel, gate metal or fixed charge, and the layer was put at the interface by hand. The potentials have no explicit long-range electrostatics. PET-MAD's energies favour large dipoles more than r²SCAN's do, so it probably exaggerates differences between layers. The slab's free faces can set its gap. The melt's height is fixed by an assumed volume for each oxide, which the added thickness mostly repeats.", "note": "This is one small glass. Its step scatters from glass to glass by 0.6 to 1.2 V, depending on the layer, so only the mean of many is a prediction. A state's shares are as the DFT code divides it among the atoms, and another division would give other shares.", "zero_of_the_shifts": "The blank only adds HfO₂ to HfO₂, which should shift nothing, yet its vacuum step lies 0.21 ± 0.05 V from that of the stack with no layer, for an unknown cause. So the zero of these shifts is unsure by about that much, and those from the blank were mostly more negative than the measured ones.", "threshold_shift_of_all_cells_V": {"mean": -0.44, "standard_error": 0.072, "cells": 128, "mean_from_the_stack_with_no_layer": -0.226}, "r2SCAN": {"vacuum_step_hafnia_less_silica_eV": -1.121, "slab_gap_eV": 3.964, "highest_filled_state_shares": {"Si": 0.0, "O": 0.94, "Hf": 0.05, "Sr": 0.0, "Ge": 0.0}, "lowest_empty_state_shares": {"Si": 0.0, "O": 0.39, "Hf": 0.61, "Sr": 0.0, "Ge": 0.0}, "threshold_shift_V": -0.41, "largest_force_left_eV_per_angstrom": 0.066, "dopants": {"Ge": {"effective_coordination_number": 3.93, "oxygen_bond_angstrom": 1.757, "share_of_its_oxygens_on_Si": 0.25, "share_of_its_oxygens_on_Hf": 0.75}, "Sr": {"effective_coordination_number": 3.95, "oxygen_bond_angstrom": 2.453, "share_of_its_oxygens_on_Si": 0.75, "share_of_its_oxygens_on_Hf": 0.62}}, "Si_O_Si_bridges": 43, "oxygens_on_one_Si": 10, "O_O_bonds": 0}, "structure_from_the_learned_potentials": {"cell_angstrom": [10.5, 10.5, 28.0], "elements": "Si O O Si O O O O O O O O O O Si O O O O Si O Si O Si O O O Si O O Si O Si Si O O O O O Si O O Si Si Si Si Si O O O O O O Si Si O O O Si Si Si Si O O O O O O Si Si O O O O Hf O O Hf Hf O O Hf O O O O O Hf Hf O O Hf Hf O O Hf O O O O O Hf O O O Hf Hf Hf O O Hf O O O Hf O O O O O O O O Hf O Hf Hf Hf Hf O O O O O O O O Hf Hf Hf Hf O O O Sr O O O Sr Ge Ge O O O", "tags": "1001111100110100100000001010110110011001000101000001100100111100111110012212212222211111122211212111212122211212122211221122112121112212122211111111111111", "positions_angstrom": [[5.658, 5.035, 9.936], [6.033, 1.217, 6.413], [3.886, 8.082, 8.729], [6.143, 4.176, 13.483], [3.062, 3.019, 12.53], [0.695, 6.767, 12.115], [10.059, 0.591, 9.763], [6.115, 2.982, 12.409], [4.447, 2.524, 8.139], [1.002, 2.716, 5.376], [4.612, 4.683, 13.698], [5.988, 1.282, 10.432], [8.086, 0.843, 8.098], [1.607, 7.539, 9.903], [3.244, 1.565, 8.669], [6.092, 9.52, 7.945], [4.4, 4.252, 10.555], [9.304, 9.105, 8.148], [6.905, 5.936, 6.141], [1.547, 9.244, 5.98], [5.449, 5.414, 8.392], [9.769, 4.477, 8.608], [0.288, 3.91, 7.508], [2.596, 6.413, 6.103], [6.498, 10.333, 12.642], [10.462, 9.365, 5.7], [7.89, 9.835, 10.355], [6.982, 0.121, 7.115], [7.65, 7.882, 12.447], [6.845, 3.908, 10.03], [2.14, 1.703, 5.991], [8.217, 1.999, 11.253], [6.477, 6.819, 12.332], [4.805, 9.402, 8.916], [7.857, 9.764, 6.047], [9.669, 3.182, 9.606], [7.013, 5.416, 12.981], [8.753, 5.523, 7.918], [1.642, 5.239, 5.505], [3.412, 3.56, 14.038], [5.622, 3.816, 6.24], [9.032, 7.354, 6.084], [8.516, 5.862, 6.354], [6.454, 10.322, 11.049], [4.952, 2.414, 6.589], [3.012, 3.569, 11.007], [9.152, 8.893, 6.512], [4.192, 6.049, 6.083], [2.104, 0.169, 5.439], [2.278, 7.878, 5.398], [9.487, 4.816, 5.493], [2.75, 2.238, 10.073], [0.036, 1.576, 11.966], [5.515, 5.344, 6.756], [2.284, 7.912, 8.48], [5.295, 9.357, 10.452], [2.138, 6.531, 7.658], [2.01, 1.713, 7.627], [8.827, 10.308, 9.102], [9.694, 1.936, 10.633], [1.014, 6.157, 10.671], [6.756, 2.602, 10.992], [3.814, 0.082, 8.507], [1.738, 9.137, 7.583], [10.374, 5.581, 9.685], [2.008, 4.847, 10.886], [5.944, 6.361, 10.836], [4.076, 2.594, 15.135], [10.315, 1.337, 13.583], [0.465, 4.179, 5.918], [3.65, 2.209, 5.641], [0.169, 10.335, 14.111], [7.349, 10.117, 22.558], [2.101, 3.106, 22.575], [7.41, 8.137, 18.516], [2.101, 10.11, 22.563], [4.544, 6.603, 22.624], [2.078, 8.315, 18.37], [5.973, 3.106, 21.084], [9.788, 3.11, 22.621], [7.348, 3.113, 22.551], [0.728, 10.111, 21.091], [9.79, 6.613, 22.615], [4.288, 1.04, 17.656], [8.418, 9.135, 14.828], [8.932, 8.4, 17.303], [3.64, 6.956, 15.676], [5.056, 2.9, 16.877], [7.413, 4.876, 18.4], [2.101, 6.613, 22.574], [4.544, 3.101, 22.619], [0.73, 3.112, 21.1], [2.074, 4.867, 18.544], [1.33, 1.542, 16.735], [10.114, 4.861, 20.806], [6.552, 9.09, 14.18], [2.137, 8.358, 20.611], [1.405, 10.155, 18.907], [6.424, 10.102, 18.662], [2.234, 4.428, 14.706], [7.385, 8.36, 20.606], [9.901, 6.586, 17.433], [10.112, 8.362, 20.8], [9.142, 0.569, 17.34], [2.14, 4.863, 20.618], [8.643, 8.361, 22.188], [3.393, 1.353, 22.196], [7.877, 1.65, 18.504], [0.854, 6.675, 18.993], [7.387, 4.868, 20.602], [2.3, 1.49, 18.407], [4.544, 10.103, 22.622], [8.339, 5.6, 16.777], [9.79, 10.111, 22.614], [8.64, 1.361, 22.185], [7.384, 1.362, 20.6], [8.689, 6.531, 19.037], [6.135, 6.598, 18.977], [10.112, 1.364, 20.801], [4.857, 1.354, 20.8], [3.89, 8.891, 17.76], [5.368, 7.546, 13.309], [4.862, 4.857, 20.809], [3.393, 8.353, 22.197], [0.812, 8.306, 16.757], [4.77, 6.723, 17.128], [8.64, 4.861, 22.188], [9.87, 9.754, 16.091], [5.975, 10.107, 21.089], [1.117, 3.069, 19.04], [9.439, 3.358, 15.914], [8.734, 3.341, 18.624], [2.137, 1.366, 20.612], [4.861, 8.355, 20.806], [3.302, 6.471, 18.481], [7.35, 6.612, 22.568], [5.515, 10.195, 15.507], [0.731, 6.612, 21.097], [5.979, 6.607, 21.094], [3.396, 4.854, 22.202], [0.893, 3.293, 15.896], [5.638, 4.846, 17.058], [6.991, 1.924, 16.633], [0.817, 5.085, 16.988], [9.774, 8.708, 12.381], [6.746, 3.578, 14.842], [0.786, 2.43, 14.158], [6.196, 8.19, 16.869], [2.919, 6.627, 13.598], [8.07, 2.536, 15.332], [5.186, 9.971, 17.227], [3.289, 3.429, 17.789], [6.17, 3.005, 18.871], [8.716, 1.523, 14.054]]}, "structure_after_r2SCAN": {"cell_angstrom": [10.5, 10.5, 28.0], "elements": "Si O O Si O O O O O O O O O O Si O O O O Si O Si O Si O O O Si O O Si O Si Si O O O O O Si O O Si Si Si Si Si O O O O O O Si Si O O O Si Si Si Si O O O O O O Si Si O O O O Hf O O Hf Hf O O Hf O O O O O Hf Hf O O Hf Hf O O Hf O O O O O Hf O O O Hf Hf Hf O O Hf O O O Hf O O O O O O O O Hf O Hf Hf Hf Hf O O O O O O O O Hf Hf Hf Hf O O O Sr O O O Sr Ge Ge O O O", "tags": "1001111100110100100000001010110110011001000101000001100100111100111110012212212222211111122211212111212122211212122211221122112121112212122211111111111111", "positions_angstrom": [[5.724, 5.037, 9.923], [6.033, 1.217, 6.413], [3.886, 8.082, 8.729], [6.298, 4.239, 13.378], [3.152, 3.048, 12.462], [0.755, 6.783, 12.119], [10.088, 0.565, 9.713], [6.242, 2.979, 12.39], [4.447, 2.524, 8.139], [1.002, 2.716, 5.376], [4.768, 4.768, 13.542], [6.002, 1.258, 10.456], [8.086, 0.843, 8.098], [1.583, 7.552, 9.889], [3.244, 1.565, 8.669], [6.092, 9.52, 7.945], [4.447, 4.287, 10.533], [9.304, 9.105, 8.148], [6.905, 5.936, 6.141], [1.547, 9.244, 5.98], [5.449, 5.414, 8.392], [9.769, 4.477, 8.608], [0.288, 3.91, 7.508], [2.596, 6.413, 6.103], [6.549, 10.261, 12.66], [10.462, 9.365, 5.7], [7.889, 9.831, 10.339], [6.982, 0.121, 7.115], [7.875, 7.878, 12.352], [6.879, 3.87, 9.984], [2.14, 1.703, 5.991], [8.274, 1.946, 11.187], [6.691, 6.835, 12.26], [4.805, 9.402, 8.916], [7.857, 9.764, 6.047], [9.655, 3.166, 9.545], [7.237, 5.406, 12.844], [8.753, 5.523, 7.918], [1.642, 5.239, 5.505], [3.584, 3.638, 13.912], [5.622, 3.816, 6.24], [9.032, 7.354, 6.084], [8.516, 5.862, 6.354], [6.465, 10.291, 11.076], [4.952, 2.414, 6.589], [3.053, 3.604, 10.954], [9.152, 8.893, 6.512], [4.192, 6.049, 6.083], [2.104, 0.169, 5.439], [2.278, 7.878, 5.398], [9.487, 4.816, 5.493], [2.752, 2.264, 10.053], [0.162, 1.649, 11.837], [5.515, 5.344, 6.756], [2.284, 7.912, 8.48], [5.295, 9.346, 10.453], [2.138, 6.531, 7.658], [2.01, 1.713, 7.627], [8.82, 10.3, 9.099], [9.742, 1.926, 10.552], [1.018, 6.163, 10.669], [6.817, 2.568, 10.956], [3.814, 0.082, 8.507], [1.738, 9.137, 7.583], [10.371, 5.563, 9.705], [2.047, 4.876, 10.842], [6.067, 6.368, 10.794], [4.268, 2.64, 14.955], [10.418, 1.54, 13.453], [0.465, 4.179, 5.918], [3.65, 2.209, 5.641], [0.363, 10.596, 14.038], [7.454, 10.302, 22.288], [2.206, 3.291, 22.306], [7.523, 8.318, 18.197], [2.206, 10.296, 22.294], [4.65, 6.788, 22.355], [2.26, 8.459, 18.114], [6.079, 3.291, 20.814], [9.894, 3.295, 22.352], [7.454, 3.298, 22.282], [0.834, 10.296, 20.822], [9.895, 6.798, 22.346], [4.35, 1.26, 17.511], [8.686, 9.283, 14.689], [9.142, 8.61, 17.137], [3.663, 7.204, 15.483], [5.203, 3.113, 16.682], [7.541, 5.077, 18.145], [2.206, 6.798, 22.304], [4.65, 3.286, 22.35], [0.836, 3.298, 20.831], [2.207, 5.064, 18.27], [1.405, 1.593, 16.455], [10.219, 5.046, 20.536], [6.758, 9.043, 14.262], [2.242, 8.544, 20.342], [1.554, 10.309, 18.628], [6.519, 10.242, 18.394], [2.448, 4.527, 14.608], [7.491, 8.546, 20.337], [10.026, 6.769, 17.178], [10.217, 8.547, 20.53], [9.306, 0.726, 17.26], [2.245, 5.048, 20.349], [8.749, 8.546, 21.919], [3.498, 1.539, 21.927], [8.04, 1.847, 18.308], [0.984, 6.865, 18.724], [7.492, 5.054, 20.333], [2.355, 1.668, 18.155], [4.649, 10.288, 22.352], [8.5, 5.739, 16.519], [9.895, 10.296, 22.345], [8.745, 1.546, 21.916], [7.489, 1.547, 20.33], [8.794, 6.707, 18.769], [6.237, 6.811, 18.7], [10.218, 1.549, 20.532], [4.962, 1.539, 20.53], [4.145, 9.012, 17.556], [5.614, 7.521, 13.294], [4.968, 5.042, 20.539], [3.498, 8.538, 21.928], [1.014, 8.495, 16.509], [4.916, 6.926, 16.827], [8.746, 5.046, 21.919], [10.131, 9.987, 15.973], [6.08, 10.292, 20.82], [1.209, 3.257, 18.748], [9.556, 3.381, 15.885], [8.832, 3.553, 18.475], [2.242, 1.551, 20.342], [4.966, 8.54, 20.537], [3.448, 6.639, 18.224], [7.456, 6.797, 22.298], [5.677, 10.347, 15.394], [0.836, 6.797, 20.827], [6.085, 6.792, 20.824], [3.501, 5.039, 21.932], [1.019, 3.436, 15.737], [5.733, 5.039, 16.817], [7.096, 2.008, 16.477], [0.933, 5.268, 16.734], [9.937, 8.821, 12.402], [6.87, 3.724, 14.785], [0.767, 2.775, 13.94], [6.528, 8.13, 16.391], [3.105, 6.709, 13.384], [8.19, 2.643, 15.199], [5.242, 10.292, 17.065], [3.329, 3.597, 17.443], [6.258, 3.207, 18.625], [8.807, 1.677, 13.881]]}, "run_times": ["melt and quench of 2 cells with the learned potential PET-MAD, 64 runs (154 atoms): 1,842 to 5,367 s each on 4 vCPUs (AMD EPYC, Intel Xeon).", "r²SCAN relaxation, 128 runs (154 atoms): 109 to 813 s each on 16 vCPUs (AMD EPYC, Intel Xeon).", "HSE06 single point, 4 runs (154 atoms): 447 to 645 s each on 16 vCPUs (AMD EPYC)."]}